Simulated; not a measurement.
{"material": "Zr5CuSb3", "space_group": "P6_3/mcm (193)", "method": "Plane-wave PAW DFT in our DFT code, on a perfect, fully ordered crystal, which may really be disordered, or stable only at another pressure or temperature. The main method, r²SCAN, relaxed it at 0 K within its space group, and searched its primitive cell for a lower electronic or magnetic state. Its Fermi surface is in r²SCAN, PBEsol, LAK (the meta-GGA of Lebeda, Aschebrock and Kümmel), HSE06 and r²SCAN with spin–orbit coupling, all from that structure and any moments, with no further search. Spin–orbit coupling is left out unless it's named. The interpolated bands were cut into sheets at a row of energies, for a thermal mean at 295 K, and Chambers's formula was summed over the electrons' semiclassical orbits on them, without magnetic breakdown. Except in any section on phonons, the scattering isn't calculated. Every state is assumed to have either the same mean free path λ or the same relaxation time, whose size then cancels from the weak-field Hall coefficient. In r²SCAN, PBEsol, LAK, HSE06 and r²SCAN with spin–orbit coupling the sheets are the program's coarser ones, since the run with the usual ones failed. The Hall tensors for assumed scattering in r²SCAN, PBEsol, LAK, HSE06 and r²SCAN with spin–orbit coupling, at 295 K, and any bands' parts of them, come instead from further runs, in which our own code summed the weak-field limit of Chambers's formula over the sheets' triangles, with no orbits. Those sheets were cut at the usual accuracy, though in PBEsol, LAK, HSE06 and r²SCAN with spin–orbit coupling without the program's optional refinement.", "definitions": "The Hall tensor R is that of E = (R B) × J, and is negative for electrons. Its mean is a third of its trace. The Hall density is 1/|eR|, from that mean, and counts the carriers only for a single round pocket. ρλ is the resistivity times an equal path, and its mean is that of the mean conductivity. The Hall mobility is the size of the mean R over the mean resistivity, so in an anisotropic metal it mixes directions. It's left out where the anisotropy is extreme, or puts it above the mobility for every choice of axes. The ballistic conductance is per area of the named plane. x lies along a, y in the plane of a and b, and z at right angles to both.", "tests": "Our tests, as shares of a Hall tensor's largest component (or of 0.5e-10 m³/C, if that is more), for assumed scattering: in the main method, finer meshes and sheets moved about 4,000 metals' tensors at 0 K by a median 0.3%, about one in 100 by over 10%, and the worst by 56%. Our own sum over the triangles stands in for the orbits where the usual sheets failed, where ρλ differs over tenfold between directions, or where the tensors at 0 and 295 K lie very far apart. In PBEsol, VASP with BoltzTraP2 repeated 131 cells of up to 8 atoms within a median 2.5% for equal paths and 5% for equal times, though a tenth were over about 20% off, and the worst 73%. The finer settings moved the mean transverse magnetoresistance at 100 T nm by a median 0.3% of itself and up to 20%, where it's over 0.001%. HSE06's k-mesh is twice as coarse as the others', and neither it nor the phonons' meshes were tested.", "lab_check": "Our Hall coefficients missed their lab check, which was fixed beforehand for equal paths. In 15 nonmagnetic compounds at room temperature, two of them silicides and none an aluminide, the main method's differed from the measured ones by a median 59%, with one sign wrong, and 5 of 14 elements' signs were wrong too. For equal times the compounds' differed by 57%, with no sign wrong. With the phonons' own scattering they differed by 39%, with no sign wrong, in the 14 that gave a value. Most of the measurements are of films or were read off figures, and three doubtful ones were left out. Other studies of three of our worst misses, which we looked for only afterwards, differ from those used by up to tenfold and lie nearer to ours, so these figures may overstate our errors up to twofold.", "series": ["Crystals in P6_3/mcm with 2 Cu, 6 Sb and 4+6 X in the primitive cell: Hall coefficients", "Crystals in P6_3/mcm with 6 Sb, 4+6 Zr and 2 X in the primitive cell: Hall coefficients", "Crystals in P6_3/mcm with 2 Cu, 4+6 Zr and 6 X in the primitive cell: Hall coefficients"], "doubts": ["Some of these results are doubtful; see the notes after them."], "with_the_phonons'_scattering": "Its phonons weren't calculated, so its stability is unchecked too.", "Hall_coefficient_at_295_K_for_assumed_scattering_1e-10_m3_C": {"r²SCAN": {"equal_mean_free_paths": {"field along a": 3.8, "field along c": -21.2, "mean": -4.54}, "equal_relaxation_times": {"field along a": 4.4, "field along c": -15.8, "mean": -2.35}}, "PBEsol": {"equal_mean_free_paths": {"field along a": 4.04, "field along c": -22.3, "mean": -4.74}, "equal_relaxation_times": {"field along a": 4.26, "field along c": -17.3, "mean": -2.91}}, "LAK": {"equal_mean_free_paths": {"field along a": 4.63, "field along c": -20.8, "mean": -3.86}, "equal_relaxation_times": {"field along a": 5.22, "field along c": -17.2, "mean": -2.25}}, "HSE06": {"equal_mean_free_paths": {"field along a": 4.21, "field along c": -19.8, "mean": -3.8}, "equal_relaxation_times": {"field along a": 4.88, "field along c": -15.0, "mean": -1.76}}, "r²SCAN with spin–orbit coupling": {"equal_mean_free_paths": {"field along a": 3.48, "field along c": -21.3, "mean": -4.78}, "equal_relaxation_times": {"field along a": 4.56, "field along c": -14.2, "mean": -1.7}}}, "its_mean_for_equal_paths": {"sign": "All 5 methods with a value have it negative, though they share that assumption.", "range_across_methods_1e-10_m3_C": 0.98, "as_percent_of_their_mean_size": 23.0}, "from_that_mean": {"r²SCAN": {"sign": "as of electrons", "Hall_density_1e22_per_cm3": 1.37, "Hall_density_per_atom": 0.286, "Hall_mobility_for_each_nm_of_path_cm2_V_s": 1.93}, "PBEsol": {"sign": "as of electrons", "Hall_density_1e22_per_cm3": 1.32, "Hall_density_per_atom": 0.274, "Hall_mobility_for_each_nm_of_path_cm2_V_s": 2.01}, "LAK": {"sign": "as of electrons", "Hall_density_1e22_per_cm3": 1.62, "Hall_density_per_atom": 0.336, "Hall_mobility_for_each_nm_of_path_cm2_V_s": 1.64}, "HSE06": {"sign": "as of electrons", "Hall_density_1e22_per_cm3": 1.64, "Hall_density_per_atom": 0.342, "Hall_mobility_for_each_nm_of_path_cm2_V_s": 1.6}, "r²SCAN with spin–orbit coupling": {"sign": "as of electrons", "Hall_density_1e22_per_cm3": 1.31, "Hall_density_per_atom": 0.271, "Hall_mobility_for_each_nm_of_path_cm2_V_s": 2.0}}, "by_band_in_r²SCAN_for_equal_paths": {"about": "The bands near the Fermi level, upwards in energy, but for those with next to no part. Two that a screw axis sticks together on a face of the zone count as one.", "bands": [{"percent_of_the_conductivity": 0.8, "part_of_the_mean_Hall_coefficient_1e-10_m3_C": 0.762}, {"percent_of_the_conductivity": 46.7, "part_of_the_mean_Hall_coefficient_1e-10_m3_C": 4.99}, {"percent_of_the_conductivity": 52.5, "part_of_the_mean_Hall_coefficient_1e-10_m3_C": -10.3}]}, "magnetoresistance": {"about": "The rise of the resistivity in a field, in % and to no finer than 0.001, for equal paths. It depends only on the field times the path. A mean is over fields and currents along x, y and z. These values have no lab check.", "transverse_mean": {"r²SCAN": {"100 T nm": 3.1, "1000 T nm": 61.0}, "PBEsol": {"100 T nm": 3.2, "1000 T nm": 61.0}, "LAK": {"100 T nm": 3.1, "1000 T nm": 62.0}, "HSE06": {"100 T nm": 3.1, "1000 T nm": 61.0}, "r²SCAN with spin–orbit coupling": {"100 T nm": 3.1, "1000 T nm": 61.0}}, "longitudinal_mean": {"r²SCAN": {"100 T nm": 1.6, "1000 T nm": 24.0}, "PBEsol": {"100 T nm": 1.7, "1000 T nm": 24.0}, "LAK": {"100 T nm": 1.5, "1000 T nm": 23.0}, "HSE06": {"100 T nm": 1.6, "1000 T nm": 24.0}, "r²SCAN with spin–orbit coupling": {"100 T nm": 1.4, "1000 T nm": 22.0}}, "in_r²SCAN_at_100_T_nm": {"field along x": {"current along x": 2.2, "current along y": 4.6, "current along z": 1.3}, "field along y": {"current along x": 4.6, "current along y": 2.2, "current along z": 1.3}, "field along z": {"current along x": 3.4, "current along y": 3.4, "current along z": 0.36}}}, "Fermi_surface": {"r²SCAN": {"rho_lambda_1e-16_ohm_m2": {"along a": 42.3, "along c": 12.5, "mean": 23.6}, "mean_speed_1e5_m_s": 4.03, "ballistic_conductance_1e15_S_m2": {"(0001)": 0.469, "(10-10)": 0.21, "(11-20)": 0.214, "(10-11)": 0.4}}, "PBEsol": {"rho_lambda_1e-16_ohm_m2": {"along a": 45.9, "along c": 11.9, "mean": 23.6}, "mean_speed_1e5_m_s": 3.75, "ballistic_conductance_1e15_S_m2": {"(0001)": 0.484, "(10-10)": 0.2, "(11-20)": 0.204, "(10-11)": 0.408}}, "LAK": {"rho_lambda_1e-16_ohm_m2": {"along a": 39.9, "along c": 12.9, "mean": 23.5}, "mean_speed_1e5_m_s": 4.12, "ballistic_conductance_1e15_S_m2": {"(0001)": 0.458, "(10-10)": 0.219, "(11-20)": 0.223, "(10-11)": 0.395}}, "HSE06": {"rho_lambda_1e-16_ohm_m2": {"along a": 41.0, "along c": 12.9, "mean": 23.7}, "mean_speed_1e5_m_s": 4.63, "ballistic_conductance_1e15_S_m2": {"(0001)": 0.46, "(10-10)": 0.215, "(11-20)": 0.219, "(10-11)": 0.394}}, "r²SCAN with spin–orbit coupling": {"rho_lambda_1e-16_ohm_m2": {"along a": 43.2, "along c": 12.6, "mean": 23.9}, "mean_speed_1e5_m_s": 3.95, "ballistic_conductance_1e15_S_m2": {"(0001)": 0.464, "(10-10)": 0.206, "(11-20)": 0.211, "(10-11)": 0.395}}}, "at_0_K": {"Hall_coefficient_1e-10_m3_C": {"r²SCAN": {"equal_mean_free_paths": {"field along a": 2.71, "field along c": -26.0, "mean": -6.87}, "equal_relaxation_times": {"field along a": 4.01, "field along c": -17.9, "mean": -3.3}}}, "largest_change_of_a_component_with_finer_meshes_and_sheets_in_r²SCAN": {"equal_mean_free_paths": {"1e-10_m3_C": 0.038, "percent_of_the_largest_component": 0.1}, "equal_relaxation_times": {"1e-10_m3_C": 0.058, "percent_of_the_largest_component": 0.3}}}, "copper_calculated_likewise": {"Hall_coefficient_at_295_K_1e-10_m3_C": {"with_the_phonons'_scattering": {"r²SCAN": -0.399, "PBEsol": -0.389, "RPBE": -0.477}, "equal_mean_free_paths": {"r²SCAN": -0.357, "PBEsol": -0.358, "LAK": -0.35, "HSE06": -0.375}, "equal_relaxation_times": {"r²SCAN": -0.452, "PBEsol": -0.453, "LAK": -0.444, "HSE06": -0.472}}, "transverse_magnetoresistance_at_100_T_nm_percent": {"r²SCAN": 0.027, "PBEsol": 0.027, "LAK": 0.027, "HSE06": 0.028}}, "structure_in_r²SCAN": {"conventional_cell": {"lengths_A": [8.6126, 8.6126, 5.8229], "angles_deg": [90.0, 90.0, 120.0]}, "primitive_vectors_A": [[8.6126, 0.0, 0.0], [-4.3063, 7.4587, 0.0], [0.0, 0.0, 5.8229]], "fractional_sites": [["Zr", 0.3333, 0.6667, 0.0], ["Zr", 0.6667, 0.3333, 0.5], ["Zr", 0.6667, 0.3333, 0.0], ["Zr", 0.3333, 0.6667, 0.5], ["Zr", 0.2627, 0.0, 0.25], ["Zr", 0.0, 0.2627, 0.25], ["Zr", 0.7373, 0.7373, 0.25], ["Zr", 0.7373, 0.0, 0.75], ["Zr", 0.0, 0.7373, 0.75], ["Zr", 0.2627, 0.2627, 0.75], ["Cu", 0.0, 0.0, 0.0], ["Cu", 0.0, 0.0, 0.5], ["Sb", 0.6145, 0.0, 0.25], ["Sb", 0.0, 0.6145, 0.25], ["Sb", 0.3855, 0.3855, 0.25], ["Sb", 0.3855, 0.0, 0.75], ["Sb", 0.0, 0.3855, 0.75], ["Sb", 0.6145, 0.6145, 0.75]]}, "notes_on_the_results": {"doubts": ["In HSE06 the program warned of a possible lower state, with a gap or unpaired spins, though true metals can get that warning too. None was searched for.", "In r²SCAN its ρλ differs 3.4-fold between directions, so a polycrystal's Hall coefficient can lie far from this mean."]}, "run_times": ["r²SCAN relaxation of the crystal, with a search for lower electronic states, in our DFT code (18 atoms): 119 s on 32 vCPUs (Intel Xeon).", "r²SCAN Fermi sheets at 295 K, with their orbits in a magnetic field, in our DFT code, in which at least one calculation stopped for want of memory: 218 s on 16 vCPUs (Intel Xeon).", "r²SCAN Fermi sheets at 295 K, with their orbits in a magnetic field, in our DFT code (18 atoms): 106 s on 16 vCPUs (Intel Xeon).", "r²SCAN Fermi sheets at 0 K, with their orbits in a magnetic field, in our DFT code, 2 runs (18 atoms): 75 to 125 s each on 16 vCPUs (AMD EPYC, Intel Xeon).", "PBEsol Fermi sheets at 295 K, with their orbits in a magnetic field, in our DFT code, in which at least one calculation stopped for want of memory: 138 s on 16 vCPUs (AMD EPYC 9755).", "PBEsol Fermi sheets at 295 K, with their orbits in a magnetic field, in our DFT code (18 atoms): 62 s on 16 vCPUs (Intel Xeon).", "LAK Fermi sheets at 295 K, with their orbits in a magnetic field, in our DFT code, in which at least one calculation stopped for want of memory: 162 s on 16 vCPUs (Intel Xeon).", "LAK Fermi sheets at 295 K, with their orbits in a magnetic field, in our DFT code (18 atoms): 198 s on 16 vCPUs (Intel Xeon).", "HSE06 Fermi sheets at 295 K, with their orbits in a magnetic field, in our DFT code, in which at least one calculation stopped for want of memory: 158 s on 16 vCPUs (AMD EPYC).", "HSE06 Fermi sheets at 295 K, with their orbits in a magnetic field, in our DFT code (18 atoms): 73 s on 16 vCPUs (AMD EPYC).", "r²SCAN with spin–orbit coupling Fermi sheets at 295 K, with their orbits in a magnetic field, in our DFT code, in which at least one calculation stopped for want of memory: 244 s on 16 vCPUs (AMD EPYC).", "r²SCAN with spin–orbit coupling Fermi sheets at 295 K, with their orbits in a magnetic field, in our DFT code (18 atoms): 142 s on 16 vCPUs (Intel Xeon).", "r²SCAN Fermi sheets at 295 K, for the sum over their triangles, in our DFT code (18 atoms): 415 s on 16 vCPUs (Intel Xeon).", "PBEsol Fermi sheets at 295 K, for the sum over their triangles, in our DFT code (18 atoms): 86 s on 16 vCPUs (Intel Xeon).", "LAK Fermi sheets at 295 K, for the sum over their triangles, in our DFT code (18 atoms): 97 s on 16 vCPUs (AMD EPYC).", "HSE06 Fermi sheets at 295 K, for the sum over their triangles, in our DFT code (18 atoms): 146 s on 16 vCPUs (AMD EPYC).", "r²SCAN with spin–orbit coupling Fermi sheets at 295 K, for the sum over their triangles, in our DFT code, in which at least one calculation stopped for want of memory: 114 s on 16 vCPUs (AMD EPYC).", "r²SCAN with spin–orbit coupling Fermi sheets at 295 K, for the sum over their triangles, in our DFT code (18 atoms): 110 s on 32 vCPUs (AMD EPYC)."]}